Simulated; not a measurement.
{"formula": "RbHgIF2", "space_group": "P2_1/m", "property": "relaxed structure and formation energy", "method": {"name": "r²SCAN+rVV10", "program": "dft"}, "notes": ["The values with spin–orbit coupling rest on a further run, with no atom moved. All the others leave it out.", "The hull is built from a list of measured and predicted phases of these elements, in the same method. Most of those were relaxed by a learned potential and then loosely by DFT, which in a few left the potential's cell as it was.", "A label such as F1 counts that element's sites, in the structure's order.", "The formation energy is relative to bcc Rb, solid Hg, solid I₂ and F₂ molecules.", "Our list of phases has no other structure of this formula, so none was compared.", "The gap of a halide in r²SCAN+rVV10 is typically 25 to 35% too narrow, by our tests.", "With spin–orbit coupling a gap in r²SCAN+rVV10 is usually too narrow, so it needn't be nearer the real one than the gap without."], "values": {"formation_energy_eV_per_atom": -1.757, "energy_above_hull_meV_per_atom": 37, "cohesive_energy_eV_per_atom": 2.72, "band_gap_eV": 2.57, "gap_is_direct": false, "least_direct_gap_eV": 2.58, "density_g_per_cm3": 5.56, "volume_Å3_per_atom": 26.93, "magnetic_order": "none", "formation_energy_with_spin_orbit_eV_per_atom": -1.748, "band_gap_with_spin_orbit_eV": 2.27, "least_direct_gap_with_spin_orbit_eV": 2.27, "dimensions_of_bonding": 3, "is_polar": false, "nearest_neighbours_Å": {"Hg–F": 2.13, "Hg–I": 2.63, "Rb–F": 2.65}, "neighbours": {"Rb": "4 F (2 at 2.65, 1 at 2.74 and 1 at 2.81 Å) and 3 I (2 at 3.67 and 1 at 3.75 Å)", "Hg": "4 F (1 at 2.13, 1 at 2.31 and 2 at 2.61 Å, the nearest two 104° apart) and 1 I at 2.63 Å", "I": "1 Hg at 2.63 Å and 3 Rb (2 at 3.67 and 1 at 3.75 Å)", "F1": "1 Hg at 2.31 Å and 3 Rb (2 at 2.65 and 1 at 2.74 Å)", "F2": "3 Hg (1 at 2.13 and 2 at 2.61 Å) and 1 Rb at 2.81 Å"}, "shortest_distances_of_other_pairs_Å": {"Hg–Hg": 3.81, "Rb–Rb": 3.91}, "lowest_mixture_of_other_formulas": [{"formula": "Rb4HgF6", "space_group": "R-3c", "share_of_atoms": 0.367, "formation_energy_eV_per_atom": -2.612, "structure_is_from": "Alexandria"}, {"formula": "RbHgF3", "space_group": "Pnma", "share_of_atoms": 0.333, "formation_energy_eV_per_atom": -2.208, "structure_is_by_analogy": true}, {"formula": "HgI2", "space_group": "Cmc2_1", "share_of_atoms": 0.3, "formation_energy_eV_per_atom": -0.332, "structure_is_from": "the Materials Project"}], "energy_above_that_mixture_meV_per_atom": 37}, "structure": {"cell": {"a": 6.721, "b": 4.864, "c": 8.299, "beta": 97.08}, "sites": [["Rb", "2e", 0.1768, 0.25, 0.4003], ["Hg", "2e", 0.1732, 0.25, 0.9086], ["I", "2e", 0.5197, 0.25, 0.7924], ["F", "2e", 0.9676, 0.25, 0.6637], ["F", "2e", 0.968, 0.25, 0.085]], "relaxed_in": "r²SCAN+rVV10", "before_relaxation": {"source": "a calculated one from the Alexandria database", "space_group": "P2_1/m", "cell": {"a": 7.402, "b": 5.064, "c": 8.33, "beta": 91.09}, "sites": [["Rb", "2e", 0.1742, 0.25, 0.3833], ["Hg", "2e", 0.1477, 0.25, 0.8836], ["I", "2e", 0.4795, 0.25, 0.7716], ["F", "2e", 0.9573, 0.25, 0.6579], ["F", "2e", 0.9644, 0.25, 0.0861]]}}, "notes_on_the_results": {"notes": ["DFT reaches this structure both by itself and after a learned potential has taken the relaxation's first steps. No distortion of lower symmetry was looked for, except any that an order of spins or orbitals brings, so the crystal may be unstable against one.", "Through its 1 I and 4 F, Hg shares edges with 2 Hg, and corners with 2 Hg (Hg–F–Hg 137°). That count leaves out Rb.", "The RbHgF₃ in the mixture lies 14 meV per atom below a measured form, which is in space group Pm-3m (COD 1527534).", "No moments survive from a start with parallel spins.", "The band gap is indirect, from the zone-boundary point k = (0.5, 0, 0) to Γ. The least direct gap lies at Γ. Here k is in the reciprocal axes of the conventional cell."], "on_the_method": {"known_error": "On compounds with a large volume per atom in our tests, it missed measured formation enthalpies by 0.06 eV per atom and volumes by 1.7% on average. Its competing phases and elements may have used any of our builds. Put on one zero, their energies agreed within 0.13 meV per atom in nine of ten, but about one magnetic run in fifty ended in another state."}}, "run_times": {"relaxation_and_ground_state": ["The learned potential PET-MAD, first guess at the structure, which DFT may not use (10 atoms): 10 s on 4 vCPUs (Intel Xeon).", "r²SCAN+rVV10 single point, 3 runs (10 atoms): from 16 s (24 k-points) to 40 s (32 k-points, spin-polarised) on 4 vCPUs (Intel Xeon), summing to 87 s.", "r²SCAN+rVV10 single point (10 atoms, 150 k-points): 9 s on 16 vCPUs (Intel Xeon).", "r²SCAN+rVV10 relaxation (10 atoms, 36 k-points, 9 steps): 10 s on 16 vCPUs (Intel Xeon).", "r²SCAN+rVV10 relaxation, 2 runs (10 atoms, 24 k-points): 13 s (2 steps) and 32 s (8 steps) on 4 vCPUs (Intel Xeon).", "r²SCAN+rVV10 single point with band energies (10 atoms, 36 k-points, bands at 93 k-points): 18 s on 16 vCPUs (Intel Xeon).", "r²SCAN+rVV10 single point with band energies (10 atoms, 36 k-points, bands at 20 k-points): 13 s on 4 vCPUs (Intel Xeon).", "r²SCAN+rVV10+SOC single point with band energies, 2 runs (10 atoms, 24 k-points): 10 s (bands at 14 k-points) and 12 s (with a search for the band edges over many further k-points) on 16 vCPUs (Intel Xeon).", "Together these used 26 vCPU-minutes."]}}